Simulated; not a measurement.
{"formula": "FrAsBrF3", "space_group": "C2/m", "property": "band gap", "method": {"name": "HSE06, without phonons or spin–orbit coupling, but for the values that name the coupling", "program": "dft"}, "notes": ["The change that spin–orbit coupling makes to the gap is from HSE06 made self-consistent with it.", "Coordinates of k are in the reciprocal axes of the conventional cell.", "The remaining notes are on the crystal's structure and ground state.", "Nearly all the compounds of Fr from which the hull is built are copies of like elements' compounds, so a missing competing phase is likelier than usual."], "structure": {"cell": {"a": 14.919, "b": 5.255, "c": 8.776, "beta": 120.56}, "sites": [["Fr", "4i", 0.0725, 0, 0.3274], ["As", "4i", 0.2993, 0, 0.8948], ["Br", "4i", 0.3486, 0, 0.2856], ["F", "4i", 0.2986, 0, 0.6901], ["F", "8j", 0.1047, 0.2619, 0.0234]], "relaxed_in": "r²SCAN", "starting_structure": "a guess, made by putting other elements into another crystal's structure, with its cell estimated from like compounds, by learned potentials and a fit to DFT's volumes"}, "values": {"band_gap_eV": 5.0, "gap_type": "direct", "valence_top_at": "zone-boundary point k = (0, 0, 0.5)", "conduction_bottom_at": "zone-boundary point k = (0, 0, 0.5)", "least_direct_gap_eV": 5.0, "band_gap_with_spin_orbit_eV": 4.93, "least_direct_gap_with_spin_orbit_eV": 4.93}, "ground_state": {"method": "r²SCAN", "program": "dft", "energy_above_hull_meV_per_atom": 0, "band_gap_eV": 4.28, "band_gap_with_spin_orbit_eV": 4.22, "magnetic_order": "none"}, "notes_on_the_results": {"notes": ["The remaining notes are on the crystal's structure and ground state.", "The crystal's relaxation began in space group P-1 with 12 atoms in the primitive cell, and ended within 0.03 Å of the higher symmetry of space group C2/m."], "on_the_method": {"known_error": "In our tests on ten ionic halides to which it gave 4 to 6 eV, HSE06 was 1.1 to 2.6 eV narrower than the measured band gap."}}, "run_times": {"this_property": ["HSE06 single point with band energies, 2 runs (12 atoms): 20 s (18 k-points, bands at 1 k-point) and 27 s (24 k-points, bands at 9 k-points) on 16 vCPUs (Intel Xeon).", "HSE06+SOC single point with band energies (12 atoms, 18 k-points, bands at 1 k-point): 7.2 min on 32 vCPUs (Intel Xeon).", "Together these used 4.0 vCPU-hours."]}}